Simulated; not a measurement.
{"stack": "HfSiO₄ on Si(001)", "model": "The clean cell has 234 atoms and is 10.9 × 10.9 Å in the plane. It repeats 17 Å of Si and 16 Å of amorphous HfSiO₄, with no vacuum. The cell is a periodic stack of 17 Å of Si(001), at its own r²SCAN lattice in the plane, and 16 Å of amorphous HfSiO₄, of about 5.5 g/cm³. The channel's two faces have 24 Si–O and 4 Si–H bonds, and 2 Si–Si between their own atoms. The film has just enough oxygen to close every shell. The learned potentials NEP89 and PET-MAD melted the film and cooled it over about 160 ps, with restraints that kept the faces' chosen bonds, the layers and a small dipole, and kept it from crystallising. It was chosen from several such quenches for a clean gap and a weak field in the channel, in r²SCAN. r²SCAN made and undid 24 defects in it, to let it settle, and relaxed its atoms and its period. A real interface has many local structures, and this is only one model.", "method": "Plane-wave PAW DFT, with waves that fade out about a cutoff of 510 eV and end at 561, the one k-point (¼, ¼, ¼) and 0.01 eV of Gaussian smearing. The meta-GGA r²SCAN and the screened hybrid HSE06 each relaxed all the atoms, at a fixed lattice. A layer's band edges are calculated apart, in the same functional on a k-mesh, and lined up by the potential at its inner atoms. They are the bulk material's, and lack a thin layer's confinement, though a monolayer's are those of the lone sheet. A crystal's have r²SCAN's shift from spin–orbit coupling, which nothing else has, and a glass's lie in the tails of its bands. The edges of Si are its own crystal's, unstrained, over the whole zone and with r²SCAN's shift from spin–orbit coupling. The edges of amorphous HfSiO₄ are the mean highest filled and lowest empty levels of 6 bulk cells of about 110 atoms. They lie in its bands' tails, lack spin–orbit coupling, and in HSE06 scatter by 0.06 and 0.08 eV. Learned potentials quenched those cells, which were picked from more for a low energy and a wide gap, and DFT relaxed them.", "known_errors": "Against 36 measured valence offsets at insulators, HSE06 was 0.73 eV off on average (36% of their size), mostly too low. That missed our marks, but beat predicting no change between like cases. Against 21 measured barriers for electrons, counted from either edge of the channel, HSE06 was 0.62 eV off on average (19% of their size). That missed our marks, but beat predicting no change between like cases. Laboratories differ by over 1 eV on several of these pairs, and many samples have an interlayer that these stacks lack. So small an interface with a glass has a dipole of its own: over the unstrained models of SiO₂ on Si(001), HSE06's barrier for holes runs from 3.4 to 4.1 eV, a range of 18%. G₀W₀'s edges aren't shown to be better than the hybrids'. It has no vertex terms or vibrations, its gap of Si is 1.41 eV, or 26% over the 1.12 measured at room temperature, and a start from r²SCAN made seven crystals' gaps 6 to 15% narrower.", "band_offsets": [{"at": "interface 1, the upper (001) face of Si under HfSiO₄", "from": "Si", "into": "amorphous HfSiO₄", "barrier for holes, eV": {"HSE06": 2.76, "HISS": 3.16, "TASK": 2.5, "r²SCAN": 2.21}, "barrier for electrons, eV": {"HSE06": 2.02, "HISS": 2.17, "TASK": 2.21, "r²SCAN": 1.78}}, {"at": "interface 2, the lower (001) face of Si under HfSiO₄", "from": "Si", "into": "amorphous HfSiO₄", "barrier for holes, eV": {"HSE06": 3.34, "HISS": 3.78, "TASK": 3.09, "r²SCAN": 2.79}, "barrier for electrons, eV": {"HSE06": 1.44, "HISS": 1.55, "TASK": 1.62, "r²SCAN": 1.2}}], "layers": [{"material": "Si", "heights_angstrom": [0.1, 17.3], "bulk_gap_eV": {"HSE06": 1.13, "HISS": 1.41, "TASK": 1.0, "r²SCAN": 0.76}, "the edges' shifts by G₀W₀ from HSE06, in the bulk crystal, eV": {"valence": -0.55, "conduction": -0.27}, "HSE06's slope of an electron's energy along z, eV/nm, by a fit that is drawn towards zero where the sites scatter": -0.1}, {"material": "amorphous HfSiO₄", "heights_angstrom": [17.3, 32.8], "bulk_gap_eV": {"HSE06": 5.9, "HISS": 6.74, "TASK": 5.72, "r²SCAN": 4.75}, "HSE06's slope of an electron's energy along z, eV/nm, by a fit that is drawn towards zero where the sites scatter": -0.26}], "this_cell's_own_gap_at_its_k_point_eV": {"HSE06": 1.71, "HISS": 2.02, "TASK": 1.61, "r²SCAN": 1.31}, "structure_in_HSE06": {"lattice_angstrom": [[10.888, 0.0, 0.0], [0.0, 10.888, 0.0], [-1.298, 0.044, 32.673]], "symbols": ["Si", "Si", "Si", "Si", "Si", "Si", "Si", "Si", "Si", "Si", "Si", "Si", "Si", "Si", "Si", "Si", "Si", "Si", "Si", "Si", "Si", "Si", "Si", "Si", "Si", "Si", "Si", "Si", "Si", "Si", "Si", "Si", "Si", "Si", "Si", "Si", "Si", "Si", "Si", "Si", "Si", "Si", "Si", "Si", "Si", "Si", "Si", "Si", "Si", "Si", "Si", "Si", "Si", "Si", "Si", "Si", "Si", "Si", "Si", "Si", "Si", "Si", "Si", "Si", "Si", "Si", "Si", "Si", "Si", "Si", "Si", "Si", "Si", "Si", "Si", "Si", "Si", "Si", "Si", "Si", "Si", "Si", "Si", "Si", "Si", "Si", "Si", "Si", "Si", "Si", "Si", "Si", "Si", "Si", "Si", "Si", "Si", "Si", "Si", "Si", "Si", "Si", "Si", "Si", "O", "O", "O", "H", "O", "O", "O", "O", "O", "H", "O", "O", "O", "O", "O", "H", "O", "O", "O", "O", "O", "H", "Si", "O", "Si", "O", "O", "Si", "O", "Hf", "O", "O", "O", "Si", "Si", "Si", "Si", "O", "O", "Hf", "Hf", "Si", "O", "O", "O", "O", "O", "Hf", "O", "O", "Hf", "Si", "O", "O", "O", "O", "O", "Si", "O", "O", "O", "O", "O", "O", "O", "O", "O", "Hf", "O", "O", "Si", "O", "O", "Hf", "Hf", "O", "O", "Si", "O", "O", "O", "O", "O", "O", "O", "O", "Si", "O", "Hf", "O", "O", "Hf", "O", "Hf", "Si", "O", "Si", "O", "O", "Hf", "O", "O", "O", "Hf", "O", "O", "Si", "O", "O", "Hf", "O", "O", "O", "Hf", "Si", "O", "O", "Hf", "O", "Hf", "Hf", "O", "O", "Si", "O", "Hf", "Si", "O", "O", "O"], "positions_angstrom": [[-0.54, 0.35, 0.71], [2.28, 2.89, 0.77], [0.25, 5.23, 0.48], [2.55, 7.93, 0.74], [5.62, -0.64, 0.46], [8.11, 2.5, 0.64], [4.83, 5.77, 0.45], [7.43, 8.66, 0.65], [1.04, 1.41, 2.06], [3.84, 4.15, 1.92], [1.1, 6.73, 2.07], [3.84, 9.53, 1.87], [6.48, 1.24, 1.77], [9.33, 4.18, 1.74], [6.45, 6.87, 1.81], [9.19, 9.58, 1.9], [-0.31, 2.85, 3.3], [2.47, 0.0, 3.24], [-0.33, 8.18, 3.24], [2.51, 5.43, 3.39], [5.19, 2.69, 3.16], [7.85, 0.03, 3.29], [5.12, 8.15, 3.29], [7.89, 5.49, 3.1], [1.08, 4.11, 4.69], [3.81, 1.39, 4.58], [1.08, 9.53, 4.58], [3.82, 6.83, 4.71], [6.56, 4.09, 4.5], [9.22, 1.43, 4.61], [6.5, 9.53, 4.63], [9.19, 6.82, 4.57], [-0.28, 0.04, 5.92], [2.44, 2.71, 5.98], [-0.31, 5.49, 5.96], [2.42, 8.2, 5.99], [5.14, 0.03, 5.96], [7.88, 2.77, 5.96], [5.22, 5.43, 5.95], [7.86, 8.17, 5.97], [1.07, 1.36, 7.34], [3.82, 4.1, 7.3], [1.05, 6.84, 7.32], [3.79, 9.56, 7.34], [6.52, 1.4, 7.3], [9.24, 4.12, 7.34], [6.53, 6.8, 7.35], [9.25, 9.56, 7.28], [-0.29, 2.74, 8.68], [2.43, 0.02, 8.72], [-0.29, 8.21, 8.67], [2.44, 5.47, 8.64], [5.17, 2.75, 8.67], [7.88, 0.02, 8.64], [5.15, 8.18, 8.69], [7.89, 5.46, 8.72], [1.11, 4.11, 10.01], [3.82, 1.4, 10.03], [1.06, 9.53, 10.05], [3.77, 6.82, 10.04], [6.51, 4.09, 10.06], [9.21, 1.37, 10.02], [6.54, 9.55, 10.02], [9.25, 6.85, 10.04], [-0.32, 0.01, 11.37], [2.49, 2.78, 11.38], [-0.25, 5.49, 11.36], [2.42, 8.17, 11.42], [5.18, 0.04, 11.37], [7.85, 2.7, 11.41], [5.14, 5.47, 11.4], [7.89, 8.19, 11.41], [1.1, 1.38, 12.62], [3.83, 4.12, 12.82], [1.07, 6.8, 12.81], [3.83, 9.56, 12.7], [6.48, 1.35, 12.83], [9.25, 4.12, 12.65], [6.49, 6.83, 12.75], [9.23, 9.56, 12.79], [-0.23, 2.76, 13.91], [2.44, 0.04, 13.99], [-0.32, 8.17, 14.14], [2.47, 5.48, 14.19], [5.15, 2.75, 14.22], [7.84, -0.03, 14.2], [5.17, 8.25, 14.12], [7.85, 5.4, 14.02], [1.05, 4.04, 15.4], [3.67, 1.38, 15.49], [1.15, 9.56, 15.37], [3.86, 6.88, 15.53], [6.61, 4.08, 15.56], [9.31, 1.45, 15.27], [6.52, 9.49, 15.67], [9.09, 6.82, 15.41], [-0.13, 0.19, 16.56], [2.0, 2.44, 16.86], [-0.5, 5.31, 16.56], [2.74, 8.53, 16.8], [4.89, -0.1, 16.81], [8.36, 2.97, 16.78], [5.63, 5.88, 16.69], [7.33, 7.54, 16.87], [3.84, 9.65, 17.51], [-1.53, 4.2, 17.22], [0.9, 1.26, 17.32], [-0.9, -0.55, 17.59], [2.35, 2.97, 18.35], [0.31, 6.18, 17.66], [2.07, 8.21, 18.26], [5.35, 0.81, 18.1], [8.21, 2.06, 18.09], [5.24, 5.52, 18.07], [7.64, 7.54, 18.48], [2.3, 6.86, 32.77], [-0.1, 3.98, 32.77], [-2.94, 1.47, 32.84], [-1.04, -0.11, 32.07], [1.67, 2.23, 32.34], [-0.95, 6.09, 31.74], [0.41, 8.42, 32.07], [3.84, -0.63, 31.59], [6.13, 3.19, 31.97], [3.96, 5.39, 31.6], [6.56, 8.3, 31.96], [14.4, 6.38, 20.72], [14.85, -1.67, 25.18], [11.09, 0.78, 27.83], [5.25, 14.7, 29.56], [14.48, 4.61, 27.45], [9.66, 6.04, 23.21], [5.2, -0.34, 20.47], [8.24, 7.3, 20.35], [4.34, 5.06, 20.25], [2.09, 7.99, 24.03], [-1.1, 8.5, 29.83], [-0.23, -1.04, 20.49], [2.52, 4.39, 26.22], [5.78, 7.65, 28.63], [4.51, -1.61, 26.7], [9.33, 12.55, 22.1], [10.27, -0.98, 22.05], [6.56, 5.04, 23.32], [14.23, 9.78, 29.69], [5.9, 1.1, 26.58], [14.05, -1.12, 22.05], [13.29, 3.31, 29.9], [10.93, 6.19, 24.17], [16.55, 1.32, 25.02], [3.15, -1.77, 27.54], [4.56, 2.69, 24.2], [2.43, -5.22, 25.23], [7.5, 0.4, 20.3], [8.86, -0.57, 25.8], [6.62, 10.37, 21.44], [16.52, 8.18, 27.08], [-0.24, 10.03, 24.95], [7.37, 7.69, 29.0], [12.49, -2.1, 29.94], [1.12, 2.01, 28.41], [9.72, 4.4, 20.72], [-11.96, 1.18, 26.97], [13.9, -7.76, 25.33], [17.8, 0.57, 22.65], [22.85, 4.27, 26.95], [12.08, 10.64, 27.2], [7.44, 11.56, 26.92], [9.29, 7.37, 22.34], [-0.97, 8.56, 19.76], [9.81, 5.89, 20.01], [12.41, 2.11, 19.98], [7.72, 4.55, 30.33], [3.62, 6.6, 22.3], [12.22, 6.82, 24.88], [1.61, 5.71, 29.65], [19.14, 5.91, 24.05], [22.36, 7.17, 19.29], [11.05, -14.77, 30.41], [3.52, 11.73, 29.08], [-3.26, -6.17, 27.74], [-2.25, 4.6, 28.99], [8.33, -7.24, 20.45], [-1.91, 9.18, 27.41], [7.59, 8.99, 21.26], [1.84, -10.88, 24.09], [-9.94, 7.69, 26.19], [15.78, 8.56, 29.6], [-5.26, 4.39, 25.16], [12.27, 0.96, 21.88], [15.14, -7.26, 21.0], [1.27, -1.66, 20.32], [15.02, 8.2, 23.33], [5.63, 2.5, 27.31], [9.56, 14.1, 28.89], [24.97, 9.42, 19.88], [7.85, 9.13, 24.66], [21.59, 11.28, 23.31], [6.55, 3.4, 30.44], [5.18, -4.74, 28.65], [18.91, 1.67, 23.12], [7.05, 6.24, 21.66], [1.95, 17.15, 20.3], [18.23, -2.88, 23.19], [15.8, 3.88, 22.5], [-12.87, 1.0, 24.35], [13.6, 14.07, 21.08], [-5.18, -6.46, 27.21], [4.15, -3.15, 20.06], [12.45, 0.67, 30.62], [8.47, 8.89, 28.91], [7.34, 3.11, 23.36], [7.17, 12.97, 29.79], [-2.06, -9.16, 19.95], [15.97, 2.45, 20.22], [9.96, 5.6, 29.07], [16.62, 17.86, 23.89], [11.48, 4.09, 28.79], [15.67, 1.0, 19.6], [14.04, 0.65, 19.62], [14.71, 1.36, 22.93], [1.73, 9.44, 25.72], [10.56, 11.34, 19.83], [8.4, 1.09, 28.68], [14.56, -5.85, 29.71], [-5.15, -1.64, 22.6], [10.77, 3.26, 20.15], [2.29, 1.69, 29.59], [-0.6, -10.59, 29.19], [11.07, -0.79, 30.75], [13.55, 11.19, 22.71], [20.85, 4.74, 22.29], [15.94, 10.74, 27.08], [-3.05, -0.62, 29.47]]}, "run_times": ["r²SCAN relaxation (234 atoms): 97 s on 16 vCPUs (AMD EPYC).", "r²SCAN single point with a search for lower states in the DFT code (234 atoms): 191 s on 16 vCPUs (AMD EPYC).", "HSE06 relaxation (234 atoms): 419 s on 16 vCPUs (AMD EPYC).", "HSE06 single point with a search for lower states in the DFT code (234 atoms): 46 s on one H200.", "HISS single point with a search for lower states in the DFT code (234 atoms): 94 s on one H100.", "TASK single point with a search for lower states in the DFT code (234 atoms): 209 s on 16 vCPUs (AMD EPYC)."]}